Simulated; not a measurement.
{"formula": "CsB7O10(OH)2", "space_group": "C2/c", "property": "effective masses", "method": {"name": "r²SCAN without spin–orbit coupling or phonons, as the bare bands' conductivity masses, averaged over each edge's carriers at 300 K", "program": "The DFT code and BoltzTraP2 26.3.1", "known_error": "We have no test on bands as narrow as its holes', whose masses depend strongly on the functional, and whose real carriers often hop as small polarons, while in our tests the electrons' masses of 12 semiconductors were 8% off HSE06's."}, "notes": ["A carrier's mass is the harmonic mean over directions.", "The distance to the next band is the least at one k-point, among the states within 0.1 eV of the edge.", "A density-of-states mass gives the effective density of states at 300 K, and can lie under the conductivity mass where a band isn't parabolic.", "Coordinates of k are in the reciprocal axes of the conventional cell.", "The remaining notes are on the crystal's structure and ground state.", "The gap in r²SCAN is typically 20 to 30% too narrow, by our tests."], "values": {"electron_mass_mₑ": 0.57, "electron_masses_by_direction_mₑ": {"at 3° from a": 0.51, "along b": 0.52, "at 3° from the normal to the ab plane": 0.69}, "electron_density_of_states_mass_mₑ": 0.56, "effective_density_of_conduction_states_at_300_K_per_cm3": 1.1e+19, "conduction_bottom_at": "Γ", "distance_to_the_next_conduction_band_eV": 0.61, "hole_mass_mₑ": 13, "hole_masses_by_direction_mₑ": {"at 14° from the normal to the ab plane": 8.3, "along b": 14, "at 14° from a": 24}, "hole_density_of_states_mass_mₑ": 11, "effective_density_of_valence_states_at_300_K_per_cm3": 9.2e+20, "valence_top_at": "near k = (0, 0.33, 0)", "distance_to_the_next_valence_band_eV": 0.0}, "structure": {"cell": {"a": 9.111, "b": 9.582, "c": 11.967, "beta": 97.97}, "sites": [["Cs", "4e", 0, 0.1874, 0.25], ["H", "8f", 0.1438, 0.4619, 0.8083], ["B", "4e", 0, 0.7785, 0.25], ["B", "8f", 0.078, 0.1631, 0.9485], ["B", "8f", 0.1096, 0.3359, 0.5952], ["B", "8f", 0.2241, 0.4976, 0.4659], ["O", "8f", 0.0136, 0.2648, 0.5155], ["O", "8f", 0.0767, 0.134, 0.8389], ["O", "8f", 0.1109, 0.3135, 0.7069], ["O", "8f", 0.1321, 0.4718, 0.3686], ["O", "8f", 0.1665, 0.0967, 0.0351], ["O", "8f", 0.212, 0.4269, 0.5632]], "relaxed_in": "r²SCAN", "starting_structure": "a measured one from the Crystallography Open Database"}, "ground_state": {"method": "r²SCAN", "program": "dft", "energy_above_hull_meV_per_atom": 0, "magnetic_order": "none"}, "run_times": {"this_property": ["r²SCAN single point with band energies, 5 runs (44 atoms, 18 k-points): from 12 s (bands at 39 k-points) to 61 s (bands at 320 k-points) on 16 vCPUs (AMD EPYC), summing to 3.4 min.", "r²SCAN single point with band energies (44 atoms, 18 k-points, bands at 1 k-point): 15 s on 4 vCPUs (AMD EPYC).", "BoltzTraP2, band interpolation and Boltzmann transport (44 atoms, 10 bands, 323 irreducible k-points): 6 s on 4 vCPUs (AMD EPYC).", "Together these used 56 vCPU-minutes."]}}